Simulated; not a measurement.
{"formula": "CaNi3P2", "space_group": "C2/m", "property": "optical response and colour of a metal", "method": {"name": "r²SCAN", "program": "dft", "known_error": "In our tests on 21 metals, its reflectance near 633 nm missed the measured one by 4 percentage points in the median, but by 19 to 28 in copper, TiN and AuAl₂, and in an earlier test by 38 in VN."}, "notes": ["The spectrum is that of independent particles, without local fields or spin–orbit coupling. The free electrons' damping isn't calculated, but taken as 0.1 eV. The transitions between bands are smeared by 0.1 eV, and their lifetimes, which would smooth peaks and dips, are left out.", "A reflectance is a flat surface's at normal incidence, and the colour is that of its mirror reflection in daylight. They and ε are means over polarisations. The film is free-standing and has that mean ε, and the sunlight is AM1.5G. The sphere is far smaller than the wavelength, and a value for a range is a mean over photon energy.", "The lowest plasmon is taken as the first energy at which ε₁ rises through zero with an ε₂ under 2, or under 5 if that zero is sharp. The strongest peak of energy loss can lie far higher. Over 8 eV ε₁ often grazes zero, so the plasmon can be many eV wide, and another zero could have counted. Its energy hasn't been tested against measurement."], "values": {"unscreened_plasma_energy_of_free_electrons_eV": 3.11, "least_unscreened_plasma_energy_over_polarisations_eV": 2.62, "polarisation_of_plasmon_and_onset": "in the direction in which the crystal conducts best", "lowest_plasmon_eV": 17.84, "interband_onset_eV": null, "reflectance_percent": {"450 nm": 40, "550 nm": 46, "633 nm": 50, "650 nm": 50}, "permittivity_at_633_nm": {"ε1": -2.2, "ε2": 12}, "interband_ε2": {"0.5 eV": 83, "0.75 eV": 50, "1 eV": 33, "1.25 eV": 20, "1.5 eV": 14, "2 eV": 12, "3 eV": 8.4, "5 eV": 6.9}, "plasmonic_quality_−ε1/ε2_at_633_nm": 0.18, "colour_CIELAB": {"L*": 74, "a*": 1, "b*": 7, "C*": 7}, "sunlight_absorbed_by_an_opaque_piece_percent": 44, "daylight_through_a_10_nm_film_percent": 38, "width_of_hyperbolic_range_eV": 0.0, "absorption_of_a_small_sphere_in_water_um2_per_um3": {"400 to 700 nm": 23, "700 to 1350 nm": 7.7}, "mean_interband_ε2_from_800_to_2500_nm": 36}, "structure": {"cell": {"a": 14.142, "b": 3.69, "c": 6.883, "beta": 113.75}, "sites": [["Ca", "4i", 0.1557, 0, 0.0659], ["Ni", "4i", 0.0434, 0, 0.3631], ["Ni", "4i", 0.3177, 0, 0.5662], ["Ni", "4i", 0.4081, 0, 0.3295], ["P", "4i", 0.1847, 0, 0.663], ["P", "4i", 0.4807, 0, 0.8217]], "relaxed_in": "r²SCAN", "starting_structure": "a calculated one from the Alexandria database"}, "ground_state": {"method": "r²SCAN", "program": "dft", "energy_above_hull_meV_per_atom": 36, "magnetic_order": "none"}, "notes_on_the_results": {"notes": ["The free electrons' plasma energy is 3.11 eV (3.8 along b, 2.8 nearly perpendicular to the ab plane and 2.6 at 8° from a). The plasmon is given for light polarised in the direction in which the crystal conducts best. That polarisation's ε₁ first rises through zero at 3.36 eV, but with an ε₂ of 6.5 that is too damped to count as a plasmon. The lowest zero that is sharp, or has little loss, is the plasmon at 17.84 eV.", "For light polarised in the direction in which the crystal conducts best, the ε₂ of the transitions between bands is already over 1 at 0.3 eV, the lowest energy that is looked at, so no onset is given. A clear window, in which it stays under 1 just above the plasmon, is looked for only where the plasmon lies under 5 eV.", "At 633 nm, by axis, ε is −5.2 + 12i along b, −3.3 + 14i at 17° from a and 1.9 + 11i at 41° from c. Depending on the polarisation, the reflectance runs from 40 to 56%, a contrast of 16 points.", "The absorption of a small sphere of it in water has no strong, clear peak between 0.5 and 5 eV, but rises to 49 μm² per μm³ by 5 eV. The sphere's plasmon needs ε₁ near −3.5 and a small ε₂.", "From 1.65 eV to 3.36 eV, ε₁ is negative for one polarisation and positive for another, and that is the widest of several such stretches. But to count as hyperbolic it has to be larger in size than ε₂ in both, and no such range is 0.05 eV wide. Within that stretch it comes nearest at 2.45 eV, where ε is −3.0 + 9.9i along b and 2.7 + 9.1i at 43° from c.", "The remaining notes are on the crystal's structure and ground state.", "Another structure of this formula, one from Alexandria in space group C2/m too but with its atoms arranged differently, lies 26 meV per atom below the crystal."]}, "run_times": {"this_property": ["r²SCAN single point with independent-particle optics (12 atoms, 384 k-points, 168 bands, k·p interpolation between the k-points): 40 s on 16 vCPUs (AMD EPYC)."]}}